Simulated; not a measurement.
{"formula": "YbP", "space_group": "Fm-3m", "property": "the elastic constants, and the bulk, shear and Young's moduli", "method": {"name": "small strains, starting from the crystal as relaxed in LAK", "program": "VASP 6.6.1", "run_in": "LAK", "as_run": ["VASP strained the relaxed crystal, in LAK."], "in_general": "The cell is strained slightly along each independent direction, its atoms are relaxed, and the elastic constants are read from the stresses, in the ground state's own method and magnetic order. The moduli are Hill's means for a dense polycrystal at 0 K. They say how a perfect crystal gives at first, and nothing of when it yields or breaks. Our DFT code, VASP or ABINIT gives the forces and stresses, and our own scripts fit the constants to them. Outside our DFT code they also relax the atoms, and they correct VASP's stress for its cutoff."}, "notes": ["VASP strained the relaxed crystal, in LAK."], "values": {"bulk_modulus_in_GPa": null, "shear_modulus_in_GPa": null, "Young's_modulus_in_GPa": null}, "structure": {"cell": {"a": 5.657}, "sites": [["Yb", "4a", 0, 0, 0], ["P", "4b", 0.5, 0.5, 0.5]], "relaxed_in": "LAK", "starting_structure": "a calculated one from the Materials Project"}, "notes_on_the_results": {"notes": ["Stiffness: no result. A strained cell's calculation didn't finish."]}, "run_times": {"this_calculation": ["The learned potential PET-OMat, finite-difference Hessian to precondition DFT's relaxation (4 atoms): 1 s on 4 vCPUs (AMD EPYC).", "VASP, LAK relaxation in a fixed cell for the elastic constants, unfinished (4 atoms, 4,212 k-points, spin-polarised): 5.0 h on 32 vCPUs (Intel Xeon).", "Together these used 160 vCPU-hours."]}}